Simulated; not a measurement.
{"formula": "Mn5C2", "space_group": "C2/c", "property": "magnetic ground state among collinear orders", "method": {"name": "r²SCAN", "program": "dft", "known_error": "On metals of V to Ni other than oxides and halides in our tests, it told rightly whether a magnet has a net moment or is an antiferromagnet in 82 of 96, made strong magnets' net moments 14% too large on average, and gave moments to 13 of 22 that have no magnetic order."}, "notes": ["The moments are spins alone, and a site's is that within a sphere whose radius is about 0.4 of its atom's shortest bond.", "A label such as Mn1 counts that element's sites, in the structure's order.", "Moments that are too large can reverse the polarisation's sign, as they do in iron.", "In our tests r²SCAN made most magnetic metals' net moments too large, a few by over half. A weak moment can be several times too large, and even a large one may not be real.", "r²SCAN's large moments on Mn made several metals' volumes over 5% too large in our tests."], "caution": "Some of these results are doubtful; see the notes after them.", "values": {"magnetic_order": "ferrimagnetic", "kind_of_order_is_decided_in_this_method": true, "net_moment_μB_per_formula_unit": 1.27, "magnetisation_T": 0.2, "site_moments_μB": {"Mn1": 1.88, "Mn2": -3.01, "Mn3": 2.73, "C": -0.09}, "spin_polarisation_at_fermi_level_percent": -13, "list_of_orders": [{"order": "the ground state's order (spins opposed in none of the Mn1–Mn3 pairs at 2.45 Å, none of the Mn3–Mn3 pairs at 2.61 Å, all of the Mn2–Mn3 pairs at 2.63 Å and none of the Mn3–Mn3 pairs at 2.67 Å)", "energy_meV_per_magnetic_atom": -126}, {"order": "spins opposed in none of the Mn1–Mn3 pairs at 2.45 Å, all of the Mn3–Mn3 pairs at 2.61 Å, none of the Mn2–Mn3 pairs at 2.63 Å and all of the Mn3–Mn3 pairs at 2.67 Å", "energy_meV_per_magnetic_atom": -71}, {"order": "spins opposed in all of the Mn1–Mn3 pairs at 2.45 Å, none of the Mn3–Mn3 pairs at 2.61 Å, all of the Mn2–Mn3 pairs at 2.63 Å and none of the Mn3–Mn3 pairs at 2.67 Å", "energy_meV_per_magnetic_atom": -41}, {"order": "parallel spins", "energy_meV_per_magnetic_atom": 0}]}, "structure": {"cell": {"a": 11.878, "b": 4.714, "c": 5.213, "beta": 97.23}, "sites": [["Mn", "4e", 0, 0.0834, 0.25], ["Mn", "8f", 0.1017, 0.4117, 0.9188], ["Mn", "8f", 0.2082, 0.0835, 0.3123], ["C", "8f", 0.104, 0.186, 0.5817]], "relaxed_in": "r²SCAN", "starting_structure": "a measured one from the Crystallography Open Database"}, "ground_state": {"method": "r²SCAN", "program": "dft", "energy_above_hull_meV_per_atom": 78}, "notes_on_the_results": {"notes": ["By their coarse meshes of k-points, the list's energies can be several meV off.", "The polarisation is averaged over about 0.1 eV, and is negative since it favours the minority spin.", "Its volume ends 7% larger than in the measured structure from which it began, which is beyond the usual error.", "Spins are parallel out to 2.61 Å, and opposed in all of the Mn2–Mn3 pairs at 2.63 Å and in none of the Mn3–Mn3 pairs at 2.67 Å.", "This is the lowest state found from 95 collinear starts. The list's distances and energies, per Mn, are from rougher runs with fewer k-points, on one structure close to the final one. With the two compared states relaxed and with the full k-points, this state lies 97 meV per Mn below parallel spins. The list leaves out further states, from −33 up."]}}